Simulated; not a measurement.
{"formula": "Na2FeAlO4", "space_group": "P2/m", "property": "magnetic ground state among collinear orders", "method": {"name": "r²SCAN+U (U = 2.5 eV on Fe)", "program": "dft", "known_error": "On oxides and halides with a U in our tests, it told rightly whether a magnet has a net moment or is an antiferromagnet in 158 of 184, missed measured ordered moments by 0.3 μB on average, and gave an order to 10 of 11 that really have none. Its competing phases and elements may have used any of our builds. Put on one zero, their energies agreed within 0.13 meV per atom in nine of ten, but about one magnetic run in fifty ended in another state."}, "notes": ["The moments are spins alone, and a site's is that within a sphere whose radius is about 0.4 of its atom's shortest bond.", "A label such as O1 counts that element's sites, in the structure's order.", "In our tests on oxides, the gap in r²SCAN with a U missed measured ones by 0.5 eV on average, and was about as often too wide as too narrow."], "caution": "Some of these results are doubtful; see the notes after them.", "values": {"magnetic_order": "antiferromagnetic", "kind_of_order_is_decided_in_this_method": true, "net_moment_μB_per_formula_unit": 0.0, "site_moments_μB": {"Fe": [4.0, -4.0], "O1": [0.1, -0.1], "O2": [0.21, -0.21]}, "list_of_orders": [{"order": "the ground state's order (spins opposed in none of the Fe–Fe pairs at 2.94 Å, all at 5.13 Å and none at 5.57 Å)", "energy_meV_per_magnetic_atom": -9.9}, {"order": "spins opposed in none of the Fe–Fe pairs at 2.94 Å, all at 5.13 Å and half at 5.57 Å", "energy_meV_per_magnetic_atom": -9.8}, {"order": "spins opposed in none of the Fe–Fe pairs at 2.94 Å, all at 5.13 Å and all at 5.57 Å", "energy_meV_per_magnetic_atom": -9.8}, {"order": "spins opposed in half of the Fe–Fe pairs at 2.94 Å, all at 5.13 Å and none at 5.57 Å", "energy_meV_per_magnetic_atom": -1.8}, {"order": "parallel spins", "energy_meV_per_magnetic_atom": 0}, {"order": "spins opposed in all of the Fe–Fe pairs at 2.94 Å, none at 5.13 Å and none at 5.57 Å", "energy_meV_per_magnetic_atom": 5.3}]}, "structure": {"cell": {"a": 5.129, "b": 2.944, "c": 5.575, "beta": 107.74}, "sites": [["Na", "1a", 0, 0, 0], ["Na", "1e", 0.5, 0.5, 0], ["Al", "1f", 0, 0.5, 0.5], ["Fe", "1g", 0.5, 0, 0.5], ["O", "2m", 0.2191, 0, 0.6934], ["O", "2n", 0.2532, 0.5, 0.3023]], "relaxed_in": "r²SCAN+U (U = 2.5 eV on Fe)", "starting_structure": "a guess, made by putting other elements into a known structure and scaling its cell"}, "ground_state": {"method": "r²SCAN+U", "program": "dft", "energy_above_hull_meV_per_atom": 29}, "notes_on_the_results": {"notes": ["By their coarse meshes of k-points, the list's energies can be several meV off.", "Spins are parallel out to 2.94 Å, and opposed in all of the Fe–Fe pairs at 5.13 Å and in none at 5.57 Å. The spins form alternating (100) layers, 4.9 Å apart.", "This is the lowest state found from 11 collinear starts. The list's distances and energies, per Fe, are from rougher runs with fewer k-points, on the structure relaxed from parallel spins. With the full k-points, and relaxed only where that promised a gain, this state lies 9.9 meV per Fe below parallel spins. Relaxing this order promised next to no gain, so its structure is the one to which the parallel start relaxed. The list leaves out further states, from −0.8 up."]}}